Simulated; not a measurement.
{"formula": "Tl2BaThSe4", "space_group": "P2/m", "property": "relaxed structure and formation energy", "method": {"name": "r²SCAN+rVV10", "program": "our DFT code"}, "notes": ["A learned potential took the relaxation's first steps, and DFT finished it. No distortion of lower symmetry was looked for, except any that an order of spins or orbitals brings, so the crystal may be unstable against one.", "The values with spin–orbit coupling rest on a further run, with no atom moved. All the others leave it out. In our tests on ThN and ThTe, the coupling raised the formation energy by 0.01 eV per atom in our DFT code, but by 0.06 and 0.03 in VASP.", "The hull is built from a list of measured and predicted phases of these elements, in the same method. Most of those were relaxed by a learned potential and then loosely by DFT, which in a few left the potential's cell as it was.", "In our tests the cohesive energies of Th to Cm missed by up to 1 eV per atom.", "Without spin–orbit coupling, which lowers free atoms of Tl, Pb, Bi and Po, the cohesive energy is too high.", "A label such as Tl1 counts that element's sites, in the structure's order.", "Our list of phases has no other structure of this formula, so none was compared.", "Thorium has no stable isotope, so this crystal is radioactive.", "The gap in r²SCAN+rVV10 is typically 20 to 30% too narrow, by our tests.", "With spin–orbit coupling a gap in r²SCAN+rVV10 is usually too narrow, so it needn't be nearer the real one than the gap without."], "structure": {"cell": {"a": 7.858, "b": 4.441, "c": 7.979, "beta": 108.6}, "sites": [["Tl", "1a", 0, 0, 0], ["Tl", "1e", 0.5, 0.5, 0], ["Ba", "1f", 0, 0.5, 0.5], ["Th", "1g", 0.5, 0, 0.5], ["Se", "2m", 0.2731, 0, 0.7202], ["Se", "2n", 0.2857, 0.5, 0.2853]], "relaxed_in": "r²SCAN+rVV10", "before_relaxation": {"source": "a calculated one from the Alexandria database", "space_group": "P2/m", "cell": {"a": 7.94, "b": 4.492, "c": 8.102, "beta": 108.62}, "sites": [["Tl", "1a", 0, 0, 0], ["Tl", "1e", 0.5, 0.5, 0], ["Ba", "1f", 0, 0.5, 0.5], ["Th", "1g", 0.5, 0, 0.5], ["Se", "2m", 0.2746, 0, 0.7175], ["Se", "2n", 0.2885, 0.5, 0.2886]]}}, "values": {"formation_energy_eV_per_atom": -1.509, "energy_above_hull_meV_per_atom": 53, "cohesive_energy_eV_per_atom": 4.52, "band_gap_eV": 1.58, "gap_is_direct": false, "least_direct_gap_eV": 1.62, "density_g_per_cm3": 6.88, "volume_Å3_per_atom": 32.99, "magnetic_order": "none", "formation_energy_with_spin_orbit_eV_per_atom": -1.471, "band_gap_with_spin_orbit_eV": 1.36, "least_direct_gap_with_spin_orbit_eV": 1.5, "dimensions_of_bonding": 3, "is_polar": false, "nearest_neighbours_Å": {"Th–Se": 2.87, "Ba–Se": 3.2, "Tl–Se": 3.23}, "neighbours": {"Tl1": "6 Se (4 at 3.45 and 2 at 3.56 Å) [TlSe₆ octahedron, angles 80 to 100°]", "Tl2": "6 Se (2 at 3.23 and 4 at 3.25 Å) [TlSe₆ octahedron, angles 79 to 101°]", "Ba": "6 Se (4 at 3.20 and 2 at 3.23 Å) [BaSe₆ octahedron, angles 80 to 100°]", "Th": "6 Se (2 at 2.87 and 4 at 2.98 Å) [ThSe₆ octahedron, angles 84 to 96°]", "Se1": "1 Th at 2.87 Å, 2 Ba at 3.20 Å and 3 Tl (2 at 3.25 and 1 at 3.56 Å)", "Se2": "2 Th at 2.98 Å, 1 Ba at 3.23 Å and 3 Tl (1 at 3.23 and 2 at 3.45 Å)"}, "lowest_mixture_of_other_formulas": [{"formula": "Tl4ThSe4", "space_group": "C2/m", "share_of_atoms": 0.562, "formation_energy_eV_per_atom": -1.002, "structure_is_from": "Alexandria"}, {"formula": "BaTh2Se5", "space_group": "P2_1/c", "share_of_atoms": 0.25, "formation_energy_eV_per_atom": -2.195, "structure_is_by_analogy": true}, {"formula": "BaSe", "space_group": "Fm-3m", "share_of_atoms": 0.188, "formation_energy_eV_per_atom": -2.395, "structure_is_from": "the Materials Project"}], "energy_above_that_mixture_meV_per_atom": 53}, "notes_on_the_results": {"notes": ["Through its 6 Se, Tl1 shares edges with 6 Tl, 4 Ba and 2 Th, and corners with 6 Th. Through its 6 Se, Tl2 shares edges with 6 Tl, 2 Ba and 4 Th, and corners with 6 Ba. Through its 6 Se, Ba shares edges with 6 Tl, 2 Ba and 4 Th, and corners with 6 Tl. Through its 6 Se, Th shares edges with 6 Tl, 4 Ba and 2 Th, and corners with 6 Tl.", "The formation energy is relative to hcp Tl, bcc Ba, fcc Th and trigonal Se.", "No moments survive from a start with parallel spins.", "The band gap is indirect, from the zone-boundary point k = (0, 0, 0.5) to a point near k = (0.42, 0.33, −0.42). The least direct gap lies at the zone-boundary point k = (0, 0, 0.5). Here k is in the reciprocal axes of the conventional cell."], "on_the_method": {"known_error": "On compounds with a large volume per atom in our tests, it missed measured formation enthalpies by 0.06 eV per atom and volumes by 1.7% on average. Its competing phases and elements may have used any of our builds. Put on one zero, their energies agreed within 0.13 meV per atom in nine of ten, but about one magnetic run in fifty ended in another state."}}, "run_times": {"relaxation_and_ground_state": ["The learned potential PET-MAD, first guess at the structure, which DFT may not use (8 atoms): 15 s on 4 vCPUs (AMD EPYC).", "Our DFT code, r²SCAN+rVV10 single point, 2 runs (8 atoms, 32 k-points): 11 s and 18 s (spin-polarised) on 4 vCPUs (Intel Xeon).", "Our DFT code, r²SCAN+rVV10 relaxation (8 atoms, 32 k-points, 6 steps): 27 s on 4 vCPUs (Intel Xeon).", "Our DFT code, r²SCAN+rVV10 relaxation (8 atoms, 144 k-points, 4 steps): 13 s on 16 vCPUs (Intel Xeon).", "Our DFT code, r²SCAN+rVV10 single point with band energies (8 atoms, 36 k-points, bands at 96 k-points): 5 s on 16 vCPUs (AMD EPYC).", "Our DFT code, r²SCAN+rVV10 single point with band energies, 3 runs (8 atoms, 36 k-points): from 14 s to 18 s (both of those: bands at 15 k-points) on 4 vCPUs (Intel Xeon), summing to 50 s.", "Our DFT code, r²SCAN+rVV10+SOC single point with band energies, 2 runs (8 atoms, 32 k-points): 11 s (bands at 11 k-points) and 12 s (with a search for the band edges over many further k-points) on 16 vCPUs (Intel Xeon).", "Together these used 19 vCPU-minutes."]}}